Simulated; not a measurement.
{"formula": "RbF", "space_group": "Fm-3m", "property": "Seebeck coefficient against doping and temperature", "of": {"carriers": "holes"}, "method": {"name": "Boltzmann equation at a constant relaxation time, on r²SCAN's bands with spin–orbit coupling", "program": "The DFT code and BoltzTraP2 26.3.1", "known_error": "In our only tests with gaps over 1 eV in r²SCAN, on three oxides and TiCoSb, whose gaps reach 2.2 eV, it fell short of all 14 measured coefficients, typically by a third."}, "notes": ["BoltzTraP2 interpolated the bands from 179 k-points that symmetry leaves distinct, and misses further points near the edges by about 1 meV.", "Each mass is that of one parabolic band with as many holes and the same conductivity or Seebeck coefficient.", "While one sign of carrier conducts, the coefficient depends on how the relaxation time changes with energy, and not on its length. The second set of values has scattering in proportion to the density of states, which in doped crystals missed measurements by more, nearly always falling short, and sometimes had the wrong sign.", "Doping only moves the Fermi level in the static crystal's bands, which is crude at 10²¹ per cm³. Phonon drag and polarons are left out, and whether the crystal can be so doped or so heated isn't calculated.", "The remaining notes are on the crystal's structure and ground state.", "The gap of a halide in r²SCAN is typically 25 to 35% too narrow, by our tests."], "caution": "Some of these results are doubtful; see the notes after them.", "values": {"net_doping_per_cm3": [1e+18, 1e+19, 1e+20, 1e+21], "seebeck_coefficient_microvolt_per_K": {"300 K": [912, 714, 516, 321], "600 K": [976, 778, 579, 381], "900 K": [995, 797, 598, 399]}, "seebeck_coefficient_with_scattering_by_density_of_states_microvolt_per_K": {"300 K": [836, 638, 441, 254], "600 K": [960, 761, 563, 367], "900 K": [996, 797, 599, 401]}, "conductivity_over_relaxation_time_1e18_per_ohm_m_s": {"300 K": [0.0067, 0.067, 0.67, 6.7], "600 K": [0.0059, 0.059, 0.59, 5.9], "900 K": [0.0052, 0.052, 0.52, 5.2]}, "fermi_level_below_the_valence_band_top_eV": {"300 K": [-0.2, -0.14, -0.08, -0.02], "600 K": [-0.47, -0.35, -0.23, -0.11], "900 K": [-0.75, -0.57, -0.39, -0.21]}, "conductivity_mass_in_electron_masses": {"300 K": [4.2, 4.2, 4.2, 4.2], "600 K": [4.8, 4.8, 4.8, 4.8], "900 K": [5.4, 5.4, 5.4, 5.4]}, "seebeck_mass_in_electron_masses": {"300 K": [26, 26, 26, 26], "600 K": [21, 21, 21, 21], "900 K": [16, 16, 16, 16]}, "highest_power_factor_over_relaxation_time_1e10_W_per_m_K2_s": {"300 K": 69, "600 K": 85, "900 K": 83}, "doping_at_that_power_factor_per_cm3": {"300 K": 1e+21, "600 K": 1e+21, "900 K": 1e+21}, "seebeck_coefficient_at_that_power_factor_microvolt_per_K": {"300 K": 321, "600 K": 381, "900 K": 399}, "gap_of_these_bands_eV": 6.37}, "structure": {"cell": {"a": 5.635}, "sites": [["Rb", "4a", 0, 0, 0], ["F", "4b", 0.5, 0.5, 0.5]], "relaxed_in": "r²SCAN", "starting_structure": "a measured one from the Crystallography Open Database"}, "ground_state": {"method": "r²SCAN", "program": "dft", "energy_above_hull_meV_per_atom": 0, "magnetic_order": "none"}, "notes_on_the_results": {"notes": ["The bands have a gap of 6.37 eV, against a gap of 6.37 eV without spin–orbit coupling.", "Within 0.3 eV of their top, the valence bands have maxima at X (3 valleys, shared by 2 bands), at Γ (one valley, 0.08 eV lower), at X (3 valleys, 0.09 eV lower) and at Γ (one valley, 0.16 eV lower). Valleys with a barrier of under 15 meV between them count as one.", "The highest power factor is sought among the dopings of 10¹⁷ to 10²¹ per cm³ that give the coefficient the carriers' own sign, and leave the Fermi level within 0.5 eV of the gap. At 300, 600 and 900 K it is still rising at one of those limits."]}, "run_times": {"this_property": ["r²SCAN+SOC single point with band energies, 3 runs (2 atoms, 6×6×6 k-mesh): from 4 s (bands at 8 k-points) to 8 s (bands at 166 k-points) on 4 vCPUs (AMD EPYC), summing to 18 s.", "BoltzTraP2, band interpolation and Boltzmann transport (2 atoms, 4 bands, 179 irreducible k-points): 9 s on 4 vCPUs (AMD EPYC).", "BoltzTraP2, band interpolation and search for valleys (2 atoms, 4 bands, 179 irreducible k-points): 5 s on 4 vCPUs (AMD EPYC).", "Together these used 2.1 vCPU-minutes."]}}